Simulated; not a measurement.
{"formula": "Y4CBi2", "space_group": "I4/mmm", "property": "electric field gradients and quadrupole couplings", "method": {"name": "r²SCAN+rVV10", "program": "dft", "known_error": "In our tests on 74 crystals, none a known magnet or with a U, 83 quadrupole couplings lay typically 10% from the measured ones, but small ones can be far off, and in four salts with nearly degenerate d orbitals Fe's Mössbauer splittings were mostly 1.6 to 3 times too large."}, "notes": ["The gradients are for atoms at rest. Vzz is the tensor's principal value of largest size. A coupling is the size of eQVzz/h, for the isotope's tabulated quadrupole moment Q (Stone, IAEA, INDC(NDS)-0833, 2021, and for Bi arXiv:2503.19488). A site's number counts its element's sites in the structure's order. The gradients are calculated with harder PAW data than usual, which can change the gradients at elements other than Bi by about a tenth.", "Spin–orbit coupling is left out, which can move the gradients at and beside Bi. In our tests it moved some heavy elements' by next to nothing, and Bi's in Bi₂Se₃ by over half.", "The gradients are those of the magnetic state, whose order, uneven filling of the orbitals or slight distortion can give a site a gradient or an asymmetry that the structure's symmetry forbids. Where it makes a site's atoms differ, the largest is given. An NQR line leaves out the hyperfine field of that order, which would split it."], "caution": "Some of these results are doubtful; see the notes after them.", "values": {"sites": {"Y1": {"Vzz_1e21_V_per_m2": -25.5, "asymmetry": 0.09}, "Y2": {"Vzz_1e21_V_per_m2": -12.5, "asymmetry": 0.0}, "C": {"Vzz_1e21_V_per_m2": 0.6, "asymmetry": 0.0}, "Bi": {"Vzz_1e21_V_per_m2": -16.4, "asymmetry": 0.0, "Vzz_axis": "along c (towards a neighbouring Y)", "isotope": "209Bi", "quadrupole_coupling_size_MHz": 167, "highest_NQR_line_MHz": 27.9}}}, "structure": {"cell": {"a": 4.815, "c": 15.924}, "sites": [["Y", "4c", 0, 0.5, 0], ["Y", "4e", 0, 0, 0.1554], ["C", "2a", 0, 0, 0], ["Bi", "4e", 0, 0, 0.3561]], "relaxed_in": "r²SCAN+rVV10", "starting_structure": "a calculated one from the Open Quantum Materials Database"}, "ground_state": {"method": "r²SCAN+rVV10", "program": "dft", "energy_above_hull_meV_per_atom": 6, "magnetic_order": "ferromagnetic", "kind_of_order_is_decided_in_this_method": false}, "notes_on_the_results": {"notes": ["By Löwdin's projections, Bi's p orbital along the axis of Vzz holds 1.34 electrons, and the two across it 1.29 each on average. These counts move charge from anions to cations, so they compare only between sites with like neighbours, and to about 0.03 electron. In our tests an imbalance of under 0.2 electron followed the gradient poorly.", "At Y1, Y2 and C, a coarser mesh of k-points may change the gradient by up to a quarter, or by 0.04 × 10²¹ V/m² where it is small.", "The remaining notes are on the crystal's structure and ground state.", "The magnetic order is undecided, since the lowest states are too close to rank with confidence. DFT often gives a metal weak moments that the real one lacks, so this one's may not be real."]}, "run_times": {"this_property": ["r²SCAN+rVV10 single point with electric field gradients, 2 runs (7 atoms, spin-polarised, 800 eV cutoff): 80 s (1,125 k-points) and 2.5 min (2,304 k-points) on 16 vCPUs (AMD EPYC).", "r²SCAN+rVV10 single point (7 atoms, 512 k-points, spin-polarised): 25 s on 16 vCPUs (AMD EPYC).", "Together these used 69 vCPU-minutes."]}}